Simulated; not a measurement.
{"formula": "RbAcSn2Br8", "space_group": "P-1", "property": "orbital make-up of the electronic states", "method": {"name": "r²SCAN+rVV10, with Löwdin's projections of the states", "program": "our DFT code", "known_error": "In our tests on 61 crystals, our DFT code and VASP agreed within 0.05 eV on a centre and 1 point on a share nine times in ten, but another choice of orbitals often changes a share by 10 to 60% of itself, and typically moves a centre by 0.1 eV, or by 0.3 for an early metal's d and 0.7 for a metal's p."}, "notes": ["Our DFT code projects the states on free atoms' orbitals, made orthogonal by Löwdin's method, and our own script averages over energy, so counts and shares are approximate.", "A shell's centre is the mean energy of the middle 80% of its filled states, over all its element's atoms, and its marks are the means around their 10% and 90% points. Its count includes its share of the bonds, so a formally empty shell has one too.", "Energies are from the valence-band top, and states are counted down to −12 eV, or −17 for Rb 4p, Ac 6d, Sn 5s, Sn 5p and Br 4p. A shell may have gaps between its marks, so its centre is a mean and needn't be a level. Weight in a distant band can pull a mark far out, and the centre too.", "The shares of the highest filled and the lowest empty state are means over any states that are degenerate with them. Those within 0.3 eV can differ, since a flatter band nearby can outweigh that state.", "The rest of the states lies in shells that aren't named, such as most elements' outer s, or in no orbital, as between the atoms. Most metals' empty p shells aren't projected on, so their neighbours' counts and shares take in part of that weight.", "The d shell of Ac is wide enough to take in part of the neighbours' states, so its weight in the filled states can be too high.", "The f shell of Ac is empty in the free atom, so its count is mixed in from other states, and its weight in the filled states depends much on the projection.", "These states are calculated without spin–orbit coupling, which would split Br 4p, Rb 4p and Sn 5p.", "The remaining notes are on the crystal's structure and ground state.", "The gap of a halide in r²SCAN+rVV10 is typically 25 to 35% too narrow, by our tests."], "values": {"filled_shells": {"Rb 4p": {"electrons_per_atom": 6.0, "centre_eV": -9.63, "lower_mark_eV": -9.7, "upper_mark_eV": -9.6}, "Ac 6d": {"electrons_per_atom": 1.6, "centre_eV": null, "lower_mark_eV": null, "upper_mark_eV": -1.1}, "Ac 5f": {"electrons_per_atom": 0.4, "centre_eV": -1.59, "lower_mark_eV": -2.8, "upper_mark_eV": -0.6}, "Sn 5s": {"electrons_per_atom": 1.9, "centre_eV": -4.62, "lower_mark_eV": -7.0, "upper_mark_eV": -0.2}, "Sn 5p": {"electrons_per_atom": 1.5, "centre_eV": null, "lower_mark_eV": null, "upper_mark_eV": -1.1}, "Br 4p": {"electrons_per_atom": 5.4, "centre_eV": -1.78, "lower_mark_eV": -3.2, "upper_mark_eV": -0.8}}, "shares_within_0.3_eV_of_the_valence_band_top_percent": {"Br 4p": 65, "Sn 5s": 25, "Sn 5p": 6, "Ac 6d": 1, "Ac 5f": 1, "the rest": 2}, "shares_within_0.3_eV_of_the_conduction_band_bottom_percent": {"Sn 5p": 63, "Br 4p": 11, "Ac 6d": 10, "Sn 5s": 2, "Ac 5f": 1, "the rest": 13}, "shares_of_the_highest_filled_state_percent": {"Br 4p": 69, "Sn 5s": 24, "Sn 5p": 4, "Ac 5f": 2, "the rest": 1}, "shares_of_the_lowest_empty_state_percent": {"Sn 5p": 59, "Ac 6d": 17, "Br 4p": 8, "Sn 5s": 1, "the rest": 14}}, "structure": {"cell": {"a": 6.604, "b": 7.211, "c": 9.681, "alpha": 84.17, "beta": 84.57, "gamma": 89.62}, "sites": [["Rb", "1a", 0, 0, 0], ["Ac", "1b", 0, 0, 0.5], ["Sn", "2i", 0.5151, 0.5036, 0.2396], ["Br", "2i", 0.2556, 0.8408, 0.2658], ["Br", "2i", 0.2559, 0.3586, 0.4752], ["Br", "2i", 0.2758, 0.8584, 0.7212], ["Br", "2i", 0.2498, 0.3877, 0.0722]], "relaxed_in": "r²SCAN+rVV10", "starting_structure": "a calculated one from the Alexandria database"}, "ground_state": {"method": "r²SCAN+rVV10", "program": "our DFT code", "energy_above_hull_meV_per_atom": 109, "magnetic_order": "none"}, "notes_on_the_results": {"notes": ["Part of Ac 6d lies far down, among the s bands, which pull its lower mark down to −14.1 eV, and can pull its centre too, which comes out at −4.03 eV, so neither is given as a value.", "Part of Sn 5p lies far down, among the s bands, which pull its lower mark down to −13.4 eV, and can pull its centre too, which comes out at −3.65 eV, so neither is given as a value.", "The highest energy at which Rb 4p holds most of the states is −9.59 eV, and the next band begins 3.30 eV above that."]}, "run_times": {"this_property": ["Our DFT code, r²SCAN+rVV10 single point with density of states (12 atoms, 48 k-points, 432-point k-mesh for the density of states): 96 s on 16 vCPUs (Intel Xeon)."]}}